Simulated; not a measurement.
{"formula": "Ti2ReHg", "space_group": "P4/mmm", "property": "optical response and colour of a metal", "method": {"name": "r²SCAN", "program": "dft", "known_error": "In our tests on 21 metals, its reflectance near 633 nm missed the measured one by 4 percentage points in the median, but by 19 to 28 in copper, TiN and AuAl₂, and in an earlier test by 38 in VN."}, "notes": ["The spectrum is that of independent particles, without local fields or spin–orbit coupling. The free electrons' damping isn't calculated, but taken as 0.1 eV. The transitions between bands are smeared by 0.1 eV, and their lifetimes, which would smooth peaks and dips, are left out.", "A reflectance is a flat surface's at normal incidence, and the colour is that of its mirror reflection in daylight. They and ε are means over polarisations. The film is free-standing and has that mean ε, and the sunlight is AM1.5G. The sphere is far smaller than the wavelength, and a value for a range is a mean over photon energy. The dip is the lowest clear local minimum from 390 to 750 nm, and its place is only rough.", "The lowest plasmon is taken as the first energy at which ε₁ rises through zero with an ε₂ under 2, or under 5 if that zero is sharp. The strongest peak of energy loss can lie far higher. Over 8 eV ε₁ often grazes zero, so the plasmon can be many eV wide, and another zero could have counted. Its energy hasn't been tested against measurement."], "structure": {"cell": {"a": 3.184, "c": 6.592}, "sites": [["Ti", "2g", 0, 0, 0.2189], ["Re", "1c", 0.5, 0.5, 0], ["Hg", "1d", 0.5, 0.5, 0.5]], "relaxed_in": "r²SCAN", "starting_structure": "a calculated one from the Alexandria database"}, "values": {"unscreened_plasma_energy_of_free_electrons_eV": 3.95, "least_unscreened_plasma_energy_over_polarisations_eV": 3.86, "polarisation_of_plasmon_and_onset": "none, as they are those of the mean ε", "lowest_plasmon_eV": 13.79, "interband_onset_eV": null, "reflectance_percent": {"450 nm": 55, "550 nm": 47, "633 nm": 49, "650 nm": 50}, "permittivity_at_633_nm": {"ε1": 9.6, "ε2": 20}, "dip_in_reflectance": {"wavelength_nm": 560, "reflectance_percent": 47}, "interband_ε2": {"0.5 eV": 19, "0.75 eV": 19, "1 eV": 24, "1.25 eV": 23, "1.5 eV": 25, "2 eV": 19, "3 eV": 23, "5 eV": 13}, "colour_CIELAB": {"L*": 75, "a*": 2, "b*": -6, "C*": 6}, "sunlight_absorbed_by_an_opaque_piece_percent": 47, "daylight_through_a_10_nm_film_percent": 21, "width_of_hyperbolic_range_eV": 0.0, "absorption_of_a_small_sphere_in_water_um2_per_um3": {"400 to 700 nm": 8.5, "700 to 1350 nm": 4.2}, "mean_interband_ε2_from_800_to_2500_nm": 22}, "ground_state": {"method": "r²SCAN", "program": "dft", "energy_above_hull_meV_per_atom": 0, "magnetic_order": "none"}, "notes_on_the_results": {"notes": ["The free electrons' plasma energy is 3.95 eV (4.0 across c and 3.9 along c). The mean ε₁ first rises through zero at 0.70 eV, but with an ε₂ of 23 that is too damped to count as a plasmon. The lowest zero that is sharp, or has little loss, is the plasmon at 13.79 eV.", "Up to 8 eV, the mean ε₂ of the transitions between bands has local peaks of 26 at 1.6 eV and 28 at 2.6 eV. It is already over 1 at 0.3 eV, the lowest energy that is looked at, so no onset is given. A clear window, in which it stays under 1 just above the plasmon, is looked for only where the plasmon lies under 5 eV.", "The absorption of a small sphere of it in water has no strong, clear peak between 0.5 and 5 eV, but rises to 39 μm² per μm³ by 5 eV. The sphere's plasmon needs ε₁ near −3.5 and a small ε₂.", "From 3.99 eV to 4.47 eV, ε₁ is negative for one polarisation and positive for another. But to count as hyperbolic it has to be larger in size than ε₂ in both, and no such range is 0.05 eV wide. Within that stretch it comes nearest at 4.24 eV, where ε is 1.3 + 17i across c and −8.2 + 19i along c."]}, "run_times": {"this_property": ["r²SCAN single point with independent-particle optics (4 atoms, 968 k-points, 484-point k-mesh for the optics, 66 bands, k·p interpolation between the k-points): 64 s on 4 vCPUs (Intel Xeon)."]}}